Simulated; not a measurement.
{"formula": "KErS2", "space_group": "R-3m", "property": "Seebeck coefficient against doping and temperature", "of": {"carriers": "holes"}, "method": {"name": "Boltzmann equation at a constant relaxation time, on HSE06's bands without spin–orbit coupling, as our own script fitted them to its levels and r²SCAN's", "program": "Our DFT code and BoltzTraP2 26.3.1", "known_error": "In our only tests with gaps over 1 eV in r²SCAN, on three oxides and TiCoSb, whose gaps reach 2.2 eV, it fell short of all 14 measured coefficients, typically by a third. Those tests were with spin–orbit coupling."}, "notes": ["BoltzTraP2 interpolated the bands from 279 k-points that symmetry leaves distinct, and misses further points near the edges by about 1 meV.", "Each mass is that of one parabolic band with as many holes and the same conductivity or Seebeck coefficient.", "While one sign of carrier conducts, the coefficient depends on how the relaxation time changes with energy, and not on its length. The second set of values has scattering in proportion to the density of states, which in doped crystals missed measurements by more, nearly always falling short, and sometimes had the wrong sign.", "The highest power factor is sought among the dopings of 10¹⁷ to 10²¹ per cm³ that give the coefficient the carriers' own sign, and leave the Fermi level within 0.5 eV of the gap.", "Doping only moves the Fermi level in the static crystal's bands, which is crude at 10²¹ per cm³. Phonon drag and polarons are left out, and whether the crystal can be so doped or so heated isn't calculated.", "The remaining notes are on the crystal's structure and ground state.", "Er is calculated as trivalent, with its 4f electrons held in the core, so their moment and levels are left out. Its PAW file is pslibrary's, regenerated with an added f projector that was set by agreement with VASP.", "The gap in r²SCAN+rVV10 is usually too narrow, but the 4f levels that are left out, above all Pr's and Tb's, can really lie inside a wide gap, and make the real one narrower still."], "caution": "Some of these results are doubtful; see the notes after them.", "values": {"net_doping_per_cm3": [1e+18, 1e+19, 1e+20, 1e+21], "seebeck_coefficient_microvolt_per_K": {"300 K": [558, 361, 178, 42], "600 K": [649, 451, 257, 92], "900 K": [706, 508, 312, 140]}, "seebeck_coefficient_with_scattering_by_density_of_states_microvolt_per_K": {"300 K": [496, 300, 125, 20], "600 K": [591, 393, 202, 40], "900 K": [643, 445, 249, 71]}, "seebeck_coefficient_by_axis_microvolt_per_K": {"a": {"300 K": [561, 364, 180, 42], "600 K": [650, 452, 258, 88], "900 K": [704, 506, 310, 135]}, "c": {"300 K": [526, 329, 139, 54], "600 K": [624, 427, 238, 179], "900 K": [737, 540, 351, 218]}}, "conductivity_over_relaxation_time_1e18_per_ohm_m_s": {"300 K": [0.036, 0.36, 3.5, 27], "600 K": [0.031, 0.31, 3.1, 24], "900 K": [0.027, 0.27, 2.6, 22]}, "conductivity_over_relaxation_time_by_axis_1e18_per_ohm_m_s": {"a": {"300 K": [0.05, 0.5, 4.9, 40], "600 K": [0.045, 0.45, 4.4, 35], "900 K": [0.038, 0.38, 3.7, 30]}, "c": {"300 K": [0.0077, 0.076, 0.66, 1.9], "600 K": [0.0051, 0.05, 0.46, 3.2], "900 K": [0.0044, 0.043, 0.42, 4.0]}}, "fermi_level_below_the_valence_band_top_eV": {"300 K": [-0.1, -0.04, 0.03, 0.19], "600 K": [-0.26, -0.14, -0.02, 0.17], "900 K": [-0.45, -0.27, -0.09, 0.14]}, "conductivity_mass_in_electron_masses": {"300 K": [0.79, 0.79, 0.81, 1.0], "600 K": [0.9, 0.9, 0.92, 1.2], "900 K": [1.1, 1.1, 1.1, 1.3]}, "seebeck_mass_in_electron_masses": {"300 K": [1.7, 1.7, 1.7, 1.4], "600 K": [1.7, 1.7, 1.7, 1.6], "900 K": [1.7, 1.7, 1.7, 1.8]}, "highest_power_factor_over_relaxation_time_1e10_W_per_m_K2_s": {"300 K": 12, "600 K": 26, "900 K": 42}, "doping_at_that_power_factor_per_cm3": {"300 K": 2e+20, "600 K": 3e+20, "900 K": 8e+20}, "seebeck_coefficient_at_that_power_factor_microvolt_per_K": {"300 K": 133, "600 K": 161, "900 K": 151}, "gap_of_these_bands_eV": 3.26}, "structure": {"cell": {"a": 3.978, "c": 21.777}, "sites": [["K", "3a", 0, 0, 0], ["Er", "3b", 0, 0, 0.5], ["S", "6c", 0, 0, 0.2341]], "relaxed_in": "r²SCAN+rVV10", "starting_structure": "a measured one from the Crystallography Open Database"}, "ground_state": {"method": "r²SCAN+rVV10", "program": "our DFT code", "energy_above_hull_meV_per_atom": 0, "magnetic_order_without_4f_moments": "none"}, "notes_on_the_results": {"notes": ["The bands are r²SCAN's, corrected by a fit to HSE06's own levels at 58 k-points. Near the edges the fit misses a point that is left out of it by about 1 meV, on average.", "The bands have a gap of 3.26 eV, against a gap of 2.70 eV in r²SCAN. The 4f electrons of Er are held in the core. That leaves out their moments, which would scatter the carriers, and their levels, which may lie in the gap and trap them.", "Within 0.3 eV of their top, the valence bands have maxima at Γ (one valley, shared by 2 bands) and at a point near k = (0.14, 0, 0.11) (6 valleys, 0.28 eV lower). Here k is in the reciprocal axes of the conventional cell. Valleys with a barrier of under 15 meV between them count as one.", "These bands leave out spin–orbit coupling, which our DFT code can't give with the PAW files that we made to hold 4f in the core. It would change the coefficient wherever it splits or moves a band's edge, and may well split the holes', which several bands share. In VASP's r²SCAN, the bands have a gap of 2.65 eV with it, and a gap of 2.72 eV without.", "The values without an axis are for grains of all orientations side by side. It can conduct under 5% as well along c as it does at best, so the coefficient there is of little use."]}, "run_times": {"this_property": ["Our DFT code, r²SCAN single point, 2 runs (4 atoms): 6 s (108 k-points) and 8 s (400 k-points) on 4 vCPUs (AMD EPYC).", "Our DFT code, r²SCAN single point with band energies, 6 runs (4 atoms, 108 k-points): from 5 s (bands at 10 k-points) to 9 s (bands at 136 k-points) on 4 vCPUs (AMD EPYC), summing to 45 s.", "Gaussian-process model of a hybrid's correction to the bands, 3 runs: 1 to 2 s each on 4 vCPUs (AMD EPYC), summing to 4 s.", "Our DFT code, HSE06 single point with band energies, 2 runs (4 atoms, 50 k-points, light settings): 55 s (bands at 20 k-points) and 1.7 min (bands at 28 k-points) on 16 vCPUs (AMD EPYC).", "BoltzTraP2, band interpolation and Boltzmann transport (4 atoms, 4 bands, 279 irreducible k-points): 6 s on 4 vCPUs (AMD EPYC).", "BoltzTraP2, band interpolation and search for valleys (4 atoms, 4 bands, 279 irreducible k-points): 4 s on 4 vCPUs (AMD EPYC).", "Together these used 46 vCPU-minutes."]}}